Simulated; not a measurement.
{"formula": "KY3F10", "space_group": "Fm-3m", "property": "point defect", "of": {"defect": "F vacancy", "site": ["F", "48h", 0, 0.1659, 0.1659]}, "method": {"name": "r²SCAN supercell at one k-point, searched from several starting structures in PBEsol, corrected for its size, and set against HSE06's band edges", "program": "VASP 6.6.1, with our DFT code for the band edges and the permittivity, and pydefect 0.10.1 for the correction", "known_error": "Seven anion vacancies' levels were 0.6 eV from measured ones on average; formation energies were 0.5 eV off for Schottky and Frenkel pairs, nearly all in halides, and a like calculation of neutral oxygen vacancies was 0.8 eV off."}, "notes": ["Charges from +1 to −3 were calculated, in a supercell of 112 atoms whose images lie 11.5 Å apart. There, at one mean-value k-point, away from Γ, VASP relaxed twelve defect structures with PBEsol, and then, with r²SCAN, the best at each charge that the defect held. A relaxation stops, often at its first step in the second functional, once it is predicted to gain under 4 meV more in the first or 8 meV in the second, and that gain is counted. One that runs out of steps may have up to 50 meV left. The size correction (after Kumagai and Oba) uses a static permittivity of 9.4. Of two sites it is on the one that is lowest at a charge of +1, by 0.44 eV in PBEsol. Its other charges were started only there, and on another site its levels may differ.", "The remaining notes are on the crystal's structure and ground state.", "The gap of a halide in r²SCAN is typically 25 to 35% too narrow, by our tests."], "caution": "Some of these results are doubtful; see the notes after them.", "structure": {"cell": {"a": 11.54}, "sites": [["K", "8c", 0.25, 0.25, 0.25], ["Y", "24e", 0.2599, 0, 0], ["F", "32f", 0.3879, 0.3879, 0.3879], ["F", "48h", 0, 0.1659, 0.1659]], "relaxed_in": "r²SCAN", "starting_structure": "a measured one from the Crystallography Open Database"}, "values": {"host_band_gap_eV": 9.16, "stable_charges": [1, 0, -1], "further_charges_may_be_stable": true, "transition_levels": [{"charges": "+1/0", "above_valence_band_eV": 7.33, "below_conduction_band_eV": 1.83}, {"charges": "0/-1", "above_valence_band_eV": 8.13, "below_conduction_band_eV": 1.04}], "formation_energy_with_fermi_level_at_valence_band_top_eV": {"+1": -6.48, "0": 0.85, "-1": 8.98}, "formation_energy_with_fermi_level_in_mid_gap_eV": -1.9, "growth_for_these_energies": {"favours_the_defect": "most", "chemical_potentials_from_elements_at_0_K_eV": {"F": -5.99}, "in_equilibrium_with": ["elemental Y", "solid KY₂F₇ from the Materials Project"]}, "opposite_growth": {"chemical_potentials_from_elements_at_0_K_eV": {"F": -1.09}, "in_equilibrium_with": ["F₂ gas at 1000 K and 1 bar"], "adds_to_formation_energy_eV": 4.9}, "unpaired_electrons": {"+1": 0, "0": 1, "-1": 0}, "capture_of_a_carrier": {"charge_before": 0, "captures": "hole", "zero_phonon_line_eV": 7.33, "relaxation_energy_eV": 1.87, "mean_phonon_energy_meV": 38, "huang_rhys_factor": 48.7, "classical_barrier_to_nonradiative_capture_eV": 4.0, "emission_peak_if_radiative_eV": 5.47, "emission_width_at_300_K_eV": 0.79}}, "ground_state": {"method": "r²SCAN", "program": "our DFT code", "energy_above_hull_meV_per_atom": 0, "magnetic_order": "none"}, "notes_on_the_results": {"notes": ["Aligned by the mean electrostatic potential, HSE06's valence-band top lies 1.06 eV below r²SCAN's, and its conduction-band bottom 0.46 eV above r²SCAN's, whose gap is 7.64 eV with the supercell's settings. Unless it is said below, a deep level stays put while those edges move, so its depth changes by that edge's shift.", "At a charge of +1, its 2 nearest Y (at first 2.20 Å away) move about 0.25 Å outwards. At a charge of 0, with one unpaired electron and 80% of the atoms' spin on two Y, its 2 nearest Y (at first 2.20 Å away) move about 0.05 Å inwards. At a charge of −1, its 2 nearest Y (at first 2.20 Å away) move about 0.1 Å inwards. At a charge of −2, with one unpaired electron and 66% of the atoms' spin on two Y, its 2 nearest Y (at first 2.20 Å away) move about 0.15 Å inwards. At a charge of −3, its 2 nearest Y (at first 2.20 Å away) move about 0.15 Å inwards.", "At a charge of 0 the defect can capture a hole from the valence-band top, which frees 7.33 eV. The atoms then move, by 4.7 amu^½ Å in mass-weighted distance, and give 1.87 eV to phonons, so the emission peaks at 5.47 eV. Of that relaxation, 0.57 eV is the correction for the cell's size, mostly for the ions' polarisation beyond it. The motion and its forces are only those within the cell. By the forces that set off that motion, the phonons' mean energy is 38 meV, and so the Huang–Rhys factor is 49. That makes the band 0.63 eV wide at half its height in the cold, and 0.79 eV at 300 K. The two states' parabolas cross 4.0 eV up, which is the classical barrier to capture without light. Any error in HSE06's gap passes into these energies. Stiff modes rule the phonons' mean energy, so the Huang–Rhys factor is a lower bound. The hole is taken from its band's edge, though by this method it first traps itself in this crystal, by 1.94 eV, which would lower the zero-phonon line by as much. In our tests in GaN, this method's emission peaks were 0.15 to 0.9 eV too low.", "At a charge of −2 or −3 the defect has more electrons than its kind usually holds. The extra electrons may be trapped on the host's atoms beside it, and no run shows whether they would be lower if trapped far away.", "A charge more negative than −1 would be unusual for this defect, and isn't counted. Whether a charge more negative than −1 is stable isn't known, since that turns on an energy that this method can't give.", "These numbers aren't settled, and are only for information. With the Fermi level at the valence-band top, the formation energy came out at 17.33 eV at a charge of −2 and 26.23 eV at −3. Counted from the valence-band top, the runs put the level (−1/−2) at 8.35 eV and the level (−2/−3) at 8.90 eV.", "F₂ is taken as no richer than at 1000 K and 1 bar, and all else is at 0 K. With the Fermi level less than 6.48 eV above the valence-band top, or less than 0.18 eV below the conduction-band bottom, its energy is below zero, so it would form until it had pushed the Fermi level back.", "By this method, the last electron at a charge of −1 is bound hardly more deeply, if at all, than one that traps itself in the perfect crystal, which gains 1.15 eV with its self-interaction avoided. So it may belong or pass to the host, and that charge may not be stable. HSE06 often makes so wide a gap too narrow, by a few tenths of an eV or, in the widest, by over 2 eV, so levels may lie further from one edge or both than is given, and one just inside the true gap may be missed. The edges' error also passes into the formation energies of charged states, and of those with a shallow or localised carrier."]}, "run_times": {"this_property": ["Our DFT code, r²SCAN single point (28 atoms, 3×3×3 k-mesh): 7 s on 4 vCPUs (AMD EPYC).", "Our DFT code, HSE06 single point (28 atoms, 16 k-points): 31 s on 16 vCPUs (AMD EPYC).", "Our DFT code, r²SCAN single point with band energies (28 atoms, 4×4×4 k-mesh, bands at 4 k-points): 10 s on 4 vCPUs (AMD EPYC).", "Our DFT code, r²SCAN DFPT Γ-point phonons, permittivity and Born charges with their ground state (28 atoms, 3×3×3 k-mesh, further k-points of its own for the field's response): 38 s on 16 vCPUs (AMD EPYC).", "pydefect, finite-size charge corrections, 15 runs: 2 to 3 s each on 4 vCPUs (AMD EPYC), summing to 37 s.", "Its runs, timed or not, include those on the perfect crystal, and any on an element, but not those behind its hull of competing phases."]}}